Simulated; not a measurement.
{"formula": "Sb4Se3", "space_group": "R-3m", "property": "Seebeck coefficient against doping and temperature", "of": {"carriers": "holes"}, "method": {"name": "Boltzmann equation at a constant relaxation time, on r²SCAN's bands with spin–orbit coupling and without rVV10", "program": "The DFT code and BoltzTraP2 26.3.1", "known_error": "In our tests on six undoped semimetals at 300 K, it had the wrong sign in four, and missed the measured coefficients by 9 to 177 μV/K. In later tests with the DFT code on ScAs and WSi₂, whose bands overlap by over 1 eV, it had the right signs, and missed their small coefficients by up to 7 μV/K. Our only test on a doped crystal whose bands overlap by over 0.1 eV in r²SCAN was Cu₃SbSe₄, which is really a semiconductor, and there it missed measured coefficients by up to 340 μV/K. Our checks add no k-points between the lines that a note describes, so a value can occasionally be off by several times what they show, above all where many bands cross near an edge, as in a supercell."}, "notes": ["Each mass is that of one parabolic band with as many holes and the same conductivity or Seebeck coefficient. Those are of the holes alone, and count the undoped crystal's own among them. The Seebeck mass is null where no such band was found.", "The values without an axis are for grains of all orientations side by side.", "While one sign of carrier conducts, the coefficient depends on how the relaxation time changes with energy, and not on its length. The second set of values has scattering in proportion to the density of states, which in doped crystals missed measurements by more, nearly always falling short, and sometimes had the wrong sign. Among undoped semimetals it had the measured sign in CoSi, NbP, NbAs, TaAs and ScAs, but on r²SCAN's bands not in Fe₂VAl.", "Doping only moves the Fermi level in the static crystal's bands, which is crude at 10²¹ per cm³. Phonon drag and polarons are left out, and whether the crystal can be so doped or so heated isn't calculated."], "caution": "Some of these results are doubtful; see the notes after them.", "structure": {"cell": {"a": 4.12, "c": 81.28}, "sites": [["Sb", "6c", 0, 0, 0.0352], ["Sb", "6c", 0, 0, 0.2469], ["Sb", "6c", 0, 0, 0.3177], ["Sb", "6c", 0, 0, 0.4647], ["Se", "6c", 0, 0, 0.1086], ["Se", "6c", 0, 0, 0.1837], ["Se", "6c", 0, 0, 0.4011]], "relaxed_in": "r²SCAN+rVV10", "starting_structure": "a calculated one, made by putting other elements into a structure from the Materials Project or the Crystallography Open Database and relaxing it with the learned potential PET-OMat"}, "values": {"net_doping_per_cm3": [1e+18, 1e+19, 1e+20, 1e+21], "seebeck_coefficient_microvolt_per_K": {"300 K": [36, 34, 19, -1], "600 K": [26, 26, 21, 7], "900 K": [-7, -6, 0, 17]}, "seebeck_coefficient_with_scattering_by_density_of_states_microvolt_per_K": {"300 K": [-2, 0, 5, -8], "600 K": [-12, -11, -6, -14], "900 K": [-8, -8, -7, -15]}, "seebeck_coefficient_by_axis_microvolt_per_K": {"a": {"300 K": [36, 34, 20, -3], "600 K": [30, 30, 25, 1], "900 K": [3, 4, 8, 10]}, "c": {"300 K": [36, 34, 12, 30], "600 K": [-22, -20, -14, 76], "900 K": [-97, -95, -77, 95]}}, "conductivity_over_relaxation_time_1e18_per_ohm_m_s": {"300 K": [21, 21, 24, 19], "600 K": [20, 20, 22, 20], "900 K": [21, 21, 21, 21]}, "conductivity_over_relaxation_time_by_axis_1e18_per_ohm_m_s": {"a": {"300 K": [29, 30, 33, 26], "600 K": [27, 27, 30, 27], "900 K": [28, 28, 29, 29]}, "c": {"300 K": [5.3, 5.4, 6.0, 4.1], "600 K": [5.2, 5.2, 5.3, 4.8], "900 K": [6.5, 6.4, 5.9, 5.8]}}, "undoped_seebeck_coefficient_microvolt_per_K": {"300 K": 36, "600 K": 26, "900 K": -7}, "undoped_seebeck_coefficient_with_scattering_by_density_of_states_microvolt_per_K": {"300 K": -2, "600 K": -12, "900 K": -8}, "undoped_seebeck_coefficient_by_axis_microvolt_per_K": {"a": {"300 K": 36, "600 K": 30, "900 K": 3}, "c": {"300 K": 36, "600 K": -22, "900 K": -98}}, "undoped_conductivity_over_relaxation_time_1e18_per_ohm_m_s": {"300 K": 21, "600 K": 20, "900 K": 21}, "undoped_conductivity_over_relaxation_time_by_axis_1e18_per_ohm_m_s": {"a": {"300 K": 29, "600 K": 27, "900 K": 28}, "c": {"300 K": 5.3, "600 K": 5.2, "900 K": 6.5}}, "undoped_carriers_of_each_sign_per_cm3": {"300 K": 1.3e+20, "600 K": 1.5e+20, "900 K": 1.9e+20}, "fermi_level_below_the_valence_band_top_eV": {"300 K": [0.07, 0.07, 0.1, 0.43], "600 K": [0.06, 0.06, 0.09, 0.43], "900 K": [0.05, 0.06, 0.09, 0.42]}, "conductivity_mass_in_electron_masses": {"300 K": [0.28, 0.28, 0.34, 1.5], "600 K": [0.37, 0.38, 0.43, 1.4], "900 K": [0.49, 0.49, 0.53, 1.4]}, "seebeck_mass_in_electron_masses": {"300 K": [0.68, 0.66, 0.48, null], "600 K": [0.54, 0.53, 0.45, 0.17], "900 K": [0.45, 0.45, 0.4, 0.29]}, "highest_power_factor_over_relaxation_time_1e10_W_per_m_K2_s": {"300 K": 2.7, "600 K": 1.3, "900 K": 0.63}, "doping_at_that_power_factor_per_cm3": {"300 K": 1e+17, "600 K": 2e+19, "900 K": 1e+21}, "seebeck_coefficient_at_that_power_factor_microvolt_per_K": {"300 K": 36, "600 K": 26, "900 K": 17}, "overlap_of_these_bands_eV": 0.38}, "ground_state": {"method": "r²SCAN+rVV10", "program": "dft", "energy_above_hull_meV_per_atom": 22, "magnetic_order": "none"}, "notes_on_the_results": {"notes": ["The undoped crystal's own electrons and holes change the coefficient by 10 μV/K or more up to 10²⁰ per cm³ at 300 K, up to 10²⁰ at 600 K and up to 10²⁰ at 900 K, and the second set's often at heavier doping and lower temperature too. Those values, of which some even have their sign reversed, hang on the overlap, and on giving electrons and holes the same relaxation time. r²SCAN can close a real gap. HSE06 gives these bands no gap.", "The bands have an overlap of 0.38 eV, against an overlap of 0.38 eV without spin–orbit coupling. A narrow gap or an overlap can change much with the method, and these results with it.", "The sums count the calculated bands' states within 1.2 eV of the band edges, with BoltzTraP2's limit on the Fermi function's argument (fd._FD_XMAX) set to 60. For the second set, our script finds the mean squared velocity at each energy in bins of 0.005 meV, on up to eight randomly shifted k-meshes.", "BoltzTraP2 interpolated the bands from 1,732 k-points that symmetry leaves distinct, and misses further points near the edges by about 1 meV. The crystal's lattice planes lie up to 27.1 Å apart, so each k-point near a band edge was put on a line of 16 across the zone, at right angles to those planes. As a check, the sums were repeated with lines of half as many, and with a Fourier series that is smoother from one line to the next, and on a coarser mesh of the interpolated bands, each time with other random shifts. That changes the given tables of Seebeck coefficients and conductivities by 4% or less, with a coefficient's size taken as at least 86 μV/K and at most 500.", "If the real crystal has a gap, even HSE06 may leave it too narrow or closed, since the structure was relaxed without one, which can move the bonds that set it.", "The undoped values hang on the overlap, and the coefficient above all on the assumption that electrons and holes have the same relaxation time. At 300 and 600 K the two sets disagree even in its sign, so the bands alone don't settle it.", "The highest power factor is sought among the dopings of 10¹⁷ to 10²¹ per cm³ that give the coefficient the carriers' own sign, and leave the Fermi level within 0.5 eV of the overlap. At 300 and 900 K it is still rising at one of those limits. At 300, 600 and 900 K its coefficient is under 100 μV/K in size, so the carriers' own conduction of heat would leave a poor thermoelectric."]}, "run_times": {"this_property": ["r²SCAN single point (14 atoms, 49 k-points): 10 s on 4 vCPUs (AMD EPYC).", "r²SCAN single point (14 atoms, 289 k-points): 8 s on 16 vCPUs (AMD EPYC).", "r²SCAN single point with band energies, 2 runs (14 atoms, 169 k-points): 15 s (bands at 60 k-points) and 39 s (bands at 267 k-points) on 16 vCPUs (AMD EPYC).", "r²SCAN single point with band energies, 2 runs (14 atoms, 169 k-points): 19 s (bands at 11 k-points) and 19 s (bands at 8 k-points) on 4 vCPUs (AMD EPYC).", "r²SCAN+SOC single point with band energies, 5 runs (14 atoms, 169 k-points): from 35 s (bands at 14 k-points) to 1.9 min (bands at 167 k-points) on 16 vCPUs (AMD EPYC), summing to 6.5 min.", "r²SCAN+SOC single point with band energies, 7 runs (14 atoms, 169 k-points): from 2.6 min to 7.3 min (both of those: bands at 180 k-points) on 16 vCPUs (Intel Xeon), summing to 35 min.", "BoltzTraP2, band interpolation and Boltzmann transport, 4 runs (14 atoms, 14 bands): from 25 s (872 irreducible k-points) to 2.4 min (1,732 irreducible k-points) on 4 vCPUs, summing to 6.7 min.", "Together these used 12 vCPU-hours."]}}